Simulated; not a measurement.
{"formula": "BaCeAuTeSe2", "space_group": "Cmcm", "property": "Mössbauer parameters", "of": {"nucleus": "197Au"}, "method": {"name": "r²SCAN+rVV10", "program": "dft", "known_error": "Those of linear gold(I) were 11 to 38% too small, and those of square-planar gold(III) up to 1.9 mm/s off, most of all where the measured one is near zero. These runs use the DFT code's usual PAW data, as the ground state did."}, "notes": ["The hyperfine field rests on the calculated magnetic order, leaves out its orbital and dipolar parts, which can be as large, and isn't given as a value. It has hardly been tested at this nucleus, and may be several times off.", "Spin–orbit coupling is left out, which can move the gradients at and beside Ce, Au and Te. In our tests it moved some heavy elements' by next to nothing, and Bi's in Bi₂Se₃ by over half.", "The gradients are those of the magnetic state, whose order, uneven filling of the orbitals or slight distortion can give a site a gradient or an asymmetry that the structure's symmetry forbids.", "Where the asymmetry is near 1, the signs and Vzz's axis say little.", "The remaining notes are on the crystal's structure and ground state.", "r²SCAN leaves the 4f electron of trivalent Ce at the Fermi level, which can make an insulator a metal. A partly filled 4f shell has several states in r²SCAN, and a calculation can end in one that is up to 0.1 eV per atom above the lowest.", "r²SCAN+rVV10 can choose the wrong magnetic order, or give one to a crystal that really has none."], "caution": "The crystal's structure or ground state is in some doubt; see the notes after the results.", "structure": {"cell": {"a": 4.353, "b": 14.618, "c": 11.459}, "sites": [["Ba", "4c", 0, 0.2274, 0.25], ["Ce", "4a", 0, 0, 0], ["Au", "4c", 0, 0.5282, 0.25], ["Te", "4c", 0, 0.9092, 0.25], ["Se", "8f", 0, 0.3662, 0.5639]], "relaxed_in": "r²SCAN+rVV10", "starting_structure": "a calculated one from the Open Quantum Materials Database"}, "values": {"sites": {"Au": {"isomer_shift_mm_per_s": null, "quadrupole_splitting_mm_per_s": 0.68, "Vzz_1e21_V_per_m2": 5.67, "asymmetry": 0.89, "Vzz_axis": "along a", "contact_hyperfine_field_T": null}}}, "ground_state": {"method": "r²SCAN+rVV10", "program": "dft", "energy_above_hull_meV_per_atom": 57, "magnetic_order": "ferromagnetic", "kind_of_order_is_decided_in_this_method": false}, "notes_on_the_results": {"notes": ["The parameters are for atoms at rest. Velocities are for the γ ray of 77.3 keV. The splitting has the sign of eQVzz, for the ground level's tabulated quadrupole moment Q of +547 mb (Stone, IAEA, INDC(NDS)-0833, 2021).", "At Au the isomer shift comes out as −0.67 mm/s.", "At Au the calculation gives a contact hyperfine field of zero.", "By Löwdin's projections in the DFT code, Au's d orbitals hold 9.73 electrons, and dxy + dx²−y² − (dxz + dyz)/2 − dz² is −0.01, with z along the axis of Vzz. These counts move charge from anions to cations, so they compare only between sites with like neighbours, and to about 0.03 electron. A positive imbalance makes Vzz more positive, but uneven p orbitals, which aren't counted, often outweigh it.", "The isomer shift is against a source in Pt, from the density at the nucleus by a straight line that is fitted to the measured shifts of 12 sites. It misses those by nearly a fifth of their range, so the shift isn't given as a value.", "The remaining notes are on the crystal's structure and ground state.", "The magnetic order is undecided, since the states that were compared may fill their orbitals differently.", "Beside the open 4f shell of trivalent Ce, the gap in r²SCAN+rVV10 usually opens at the 4f levels, and one of this size was typically a third of HSE06's in our tests."]}, "run_times": {"this_property": ["r²SCAN+rVV10 single point with electric field gradients, 3 runs (12 atoms, 120 k-points, spin-polarised): 87 s to 5.2 min each on 4 vCPUs (Intel Xeon), summing to 10 min.", "r²SCAN+rVV10 search for the lowest filling of the orbitals with electric field gradients (12 atoms, 120 k-points, spin-polarised): 24 min on 4 vCPUs (Intel Xeon).", "r²SCAN+rVV10 single point (12 atoms, 120 k-points, spin-polarised): 7.0 min on 16 vCPUs (Intel Xeon).", "Together these used 4.2 vCPU-hours."]}}